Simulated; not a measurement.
{"formula": "K2Pd2NpS4", "space_group": "C2/m", "property": "electric field gradients and quadrupole couplings", "method": {"name": "r²SCAN", "program": "dft", "known_error": "In our tests on 74 crystals, none a known magnet or with a U, 83 quadrupole couplings lay typically 10% from the measured ones, but small ones can be far off, and in four salts with nearly degenerate d orbitals Fe's Mössbauer splittings were mostly 1.6 to 3 times too large."}, "notes": ["The gradients are for atoms at rest. Vzz is the tensor's principal value of largest size. A coupling is the size of eQVzz/h, for the isotope's tabulated quadrupole moment Q (Stone, IAEA, INDC(NDS)-0833, 2021). A site's number counts its element's sites in the structure's order.", "Spin–orbit coupling is left out, which can move the gradients at and beside Np. In our tests it moved some heavy elements' by next to nothing, and Bi's in Bi₂Se₃ by over half.", "The gradients are those of the magnetic state, whose order, uneven filling of the orbitals or slight distortion can give a site a gradient or an asymmetry that the structure's symmetry forbids. Where it makes a site's atoms differ, the largest is given. An NQR line leaves out the hyperfine field of that order, which would split it.", "The remaining notes are on the crystal's structure and ground state.", "A partly filled 5f shell has several states in r²SCAN, and a calculation can end in one that is up to 0.1 eV per atom above the lowest, with another gap and another ranking of the magnetic orders. In our tests, r²SCAN's volumes for metals with moments on uranium, plutonium or americium ran from 6% too small to 15% too large.", "The ground state's moments on neptunium are the spins alone, without the orbital moments that spin–orbit coupling brings. The real moments on neptunium, and their order, may be quite different, and in many such metals they vanish.", "DFT can miss strong correlation in the 5f bands of neptunium, so the real states at the Fermi level may be quite different.", "r²SCAN can give a metal moments that are too large, or that the real one lacks, and can choose the wrong order."], "caution": "Some of these results are doubtful; see the notes after them.", "values": {"sites": {"K": {"Vzz_1e21_V_per_m2": -1.18, "asymmetry": 0.47, "Vzz_axis": "at 69° to its shortest bond (to S)", "isotope": "39K", "quadrupole_coupling_size_MHz": 1.72, "highest_NQR_line_MHz": 0.891}, "Pd": {"Vzz_1e21_V_per_m2": null}, "Np": {"Vzz_1e21_V_per_m2": null}, "S1": {"Vzz_1e21_V_per_m2": -9.94, "asymmetry": 0.26, "isotope": "33S", "quadrupole_coupling_size_MHz": 16.7, "highest_NQR_line_MHz": 8.43}, "S2": {"Vzz_1e21_V_per_m2": 4.54, "asymmetry": 0.3, "isotope": "33S", "quadrupole_coupling_size_MHz": 7.61, "highest_NQR_line_MHz": 3.86}}}, "structure": {"cell": {"a": 14.73, "b": 4.046, "c": 7.523, "beta": 109.64}, "sites": [["K", "4i", 0.1311, 0, 0.5682], ["Pd", "4i", 0.309, 0, 0.9844], ["Np", "2a", 0, 0, 0], ["S", "4i", 0.1948, 0, 0.1773], ["S", "4i", 0.4852, 0, 0.2336]], "relaxed_in": "r²SCAN", "starting_structure": "a calculated one from the Alexandria database"}, "ground_state": {"method": "r²SCAN", "program": "dft", "energy_above_hull_meV_per_atom": 70, "magnetic_order": "antiferromagnetic"}, "notes_on_the_results": {"notes": ["In 10²¹ V/m², Vzz comes out as +9.82 (asymmetry 0.83) at Pd. That isn't given as a value, since it's what is left of large parts that cancel, on which our codes have disagreed.", "In 10²¹ V/m², Vzz comes out as −13.7 (asymmetry 0.43) at Np. That isn't given as a value, since the f shell may be partly filled, and this calculation can't be relied on for which of its orbitals are filled.", "At S1 and S2, a coarser mesh of k-points may change the gradient by up to a quarter, or by 0.04 × 10²¹ V/m² where it is small.", "Where the asymmetry is near 1, Vzz's sign and axis say little."]}, "run_times": {"this_property": ["r²SCAN single point with electric field gradients, 2 runs (18 atoms, spin-polarised): 1.7 min (240 k-points) and 5.5 min (540 k-points) on 16 vCPUs."]}}